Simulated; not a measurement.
{"formula": "Ba8IrPtAu2", "space_group": "P2/m", "property": "surface energy and work function", "of": {"face": "(0 1 0)", "terminations": ["Ba2Au, with Ba2Ir at 2.31 Å beneath it as cut", "Ba2Pt, with Ba2Au at 2.40 Å beneath it as cut"]}, "method": {"name": "r²SCAN on a slab", "program": "dft", "known_error": "In our r²SCAN tests, work functions were 0.2 eV too low on average and up to 0.7 (37 faces of 16 crystals), and five elements' mean surface energies within 21% of measurement; compounds' are untested."}, "notes": ["The surface stress is rough: in our test on one face of a metal, it went from 0.8 to 1.9 N/m with the mesh and the thickness.", "The cut breaks 3.4 Ba–Au (3.26 Å) and 3.4 Ba–Pt (3.18 Å) bonds per nm², for the two new faces together.", "The slab's two sides differ, so its energy and stress are their means, and any pair of numbers is in the order of the terminations.", "The slab is bare and stoichiometric. A learned potential (PET-OMat) chose its cut and starting positions, from which r²SCAN relaxed it, with its middle held. A reconstruction may have been missed, and no other thickness was tried.", "The values leave out spin–orbit coupling."], "values": {"mean_surface_energy_J_per_m2": 0.49, "work_function_eV": [2.42, 2.3], "mean_tensile_surface_stress_averaged_over_directions_N_per_m": 0.2, "outer_atoms_move_out_from_slab_middle_A": [{"Au": -0.06, "Ba": -0.12}, {"Ba": 0.04, "Pt": -0.3}]}, "structure": {"cell": {"a": 7.589, "b": 9.416, "c": 7.656, "beta": 90.67}, "sites": [["Ba", "2m", 0.2726, 0, 0.2946], ["Ba", "2n", 0.2804, 0.5, 0.3019], ["Ba", "4o", 0.2005, 0.2432, 0.8195], ["Ir", "1a", 0, 0, 0], ["Pt", "1b", 0, 0.5, 0], ["Au", "2l", 0.5, 0.2483, 0.5]], "relaxed_in": "r²SCAN", "starting_structure": "a calculated one from the Alexandria database", "slab": {"atoms": 24, "thickness_A": 18.8, "surface_cell": {"a": 7.59, "b": 7.66, "gamma": 89.3}}}, "ground_state": {"method": "r²SCAN", "program": "dft", "energy_above_hull_meV_per_atom": 0, "magnetic_order": "none"}, "notes_on_the_results": {"notes": ["Another cut of this face gives 0.51 J/m²."]}, "run_times": {"this_property": ["The learned potential PET-OMat, first guess at the structure, which DFT may not use (12 atoms): 9 s on 4 vCPUs (AMD EPYC).", "The learned potential PET-OMat, screening and relaxations of candidate slabs, 3 runs (at most 112 atoms): from 48 s (1 face) to 2.4 min (13 faces) on 16 vCPUs, summing to 4.2 min.", "r²SCAN relaxation in a fixed cell, 5 runs (cell with vacuum): from 94 s (24 atoms, 20 k-points, 5 steps) to 2.9 min (24 atoms, 20 k-points, 8 steps) on 16 vCPUs (Intel Xeon), summing to 9.8 min.", "r²SCAN single point, 9 runs: from 38 s (12 atoms, 448 k-points) to 3.0 min (48 atoms, 32 k-points, cell with vacuum) on 16 vCPUs (Intel Xeon), summing to 13 min.", "Together these used 7.3 vCPU-hours.", "These runs were for 5 cuts of its faces together."]}}